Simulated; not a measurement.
{"formula": "Na2MgPb", "space_group": "P6_3/mmc", "property": "Seebeck coefficient against doping and temperature", "of": {"carriers": "holes"}, "method": {"name": "Boltzmann equation at a constant relaxation time, on r²SCAN's bands with spin–orbit coupling", "program": "The DFT code and BoltzTraP2 26.3.1", "known_error": "In our tests on six undoped semimetals at 300 K, it had the wrong sign in four, and missed the measured coefficients by 9 to 177 μV/K. In later tests with the DFT code on ScAs and WSi₂, whose bands overlap by over 1 eV, it had the right signs, and missed their small coefficients by up to 7 μV/K. Our only test on a doped crystal whose bands overlap by over 0.1 eV in r²SCAN was Cu₃SbSe₄, which is really a semiconductor, and there it missed measured coefficients by up to 340 μV/K. Our checks add no k-points between the lines that a note describes, so a value can occasionally be off by several times what they show, above all where many bands cross near an edge, as in a supercell."}, "notes": ["Each mass is that of one parabolic band with as many holes and the same conductivity or Seebeck coefficient. Those are of the holes alone, and count the undoped crystal's own among them.", "The values without an axis are for grains of all orientations side by side.", "While one sign of carrier conducts, the coefficient depends on how the relaxation time changes with energy, and not on its length. The second set of values has scattering in proportion to the density of states, which in doped crystals missed measurements by more, nearly always falling short, and sometimes had the wrong sign. Among undoped semimetals it had the measured sign in CoSi, NbP, NbAs, TaAs and ScAs, but on r²SCAN's bands not in Fe₂VAl.", "Doping only moves the Fermi level in the static crystal's bands, which is crude at 10²¹ per cm³. Phonon drag and polarons are left out, and whether the crystal can be so doped or so heated isn't calculated."], "caution": "Some of these results are doubtful; see the notes after them.", "structure": {"cell": {"a": 5.094, "c": 10.13}, "sites": [["Na", "4f", "1/3", "2/3", 0.5803], ["Mg", "2b", 0, 0, 0.25], ["Pb", "2c", "1/3", "2/3", 0.25]], "relaxed_in": "r²SCAN", "starting_structure": "a measured one from the Crystallography Open Database"}, "values": {"net_doping_per_cm3": [1e+18, 1e+19, 1e+20, 1e+21], "seebeck_coefficient_microvolt_per_K": {"300 K": [1, 1, 4, 19], "600 K": [-6, -4, 9, 39], "900 K": [-24, -22, 1, 57]}, "seebeck_coefficient_with_scattering_by_density_of_states_microvolt_per_K": {"300 K": [2, 1, -3, 1], "600 K": [1, 0, -9, -5], "900 K": [-3, -4, -11, -16]}, "seebeck_coefficient_by_axis_microvolt_per_K": {"a": {"300 K": [8, 8, 8, 17], "600 K": [9, 10, 18, 34], "900 K": [-2, 0, 18, 50]}, "c": {"300 K": [-58, -58, -53, 78], "600 K": [-113, -112, -102, 135], "900 K": [-162, -161, -150, 163]}}, "conductivity_over_relaxation_time_1e18_per_ohm_m_s": {"300 K": [19, 19, 19, 39], "600 K": [19, 19, 20, 39], "900 K": [22, 22, 22, 39]}, "conductivity_over_relaxation_time_by_axis_1e18_per_ohm_m_s": {"a": {"300 K": [25, 25, 27, 57], "600 K": [26, 26, 27, 56], "900 K": [28, 28, 29, 54]}, "c": {"300 K": [5.8, 5.5, 3.3, 4.1], "600 K": [7.0, 6.7, 4.5, 5.3], "900 K": [9.3, 9.0, 6.6, 7.1]}}, "undoped_seebeck_coefficient_microvolt_per_K": {"300 K": 1, "600 K": -6, "900 K": -24}, "undoped_seebeck_coefficient_with_scattering_by_density_of_states_microvolt_per_K": {"300 K": 2, "600 K": 1, "900 K": -3}, "undoped_seebeck_coefficient_by_axis_microvolt_per_K": {"a": {"300 K": 8, "600 K": 8, "900 K": -2}, "c": {"300 K": -58, "600 K": -113, "900 K": -162}}, "undoped_conductivity_over_relaxation_time_1e18_per_ohm_m_s": {"300 K": 19, "600 K": 19, "900 K": 22}, "undoped_conductivity_over_relaxation_time_by_axis_1e18_per_ohm_m_s": {"a": {"300 K": 25, "600 K": 26, "900 K": 28}, "c": {"300 K": 5.9, "600 K": 7.0, "900 K": 9.3}}, "undoped_carriers_of_each_sign_per_cm3": {"300 K": 6.5e+19, "600 K": 8.1e+19, "900 K": 1.1e+20}, "fermi_level_below_the_valence_band_top_eV": {"300 K": [0.17, 0.17, 0.24, 0.55], "600 K": [0.17, 0.17, 0.23, 0.54], "900 K": [0.17, 0.18, 0.22, 0.53]}, "conductivity_mass_in_electron_masses": {"300 K": [0.15, 0.16, 0.21, 0.72], "600 K": [0.19, 0.2, 0.25, 0.72], "900 K": [0.26, 0.26, 0.31, 0.74]}, "seebeck_mass_in_electron_masses": {"300 K": [0.22, 0.22, 0.2, 0.64], "600 K": [0.24, 0.24, 0.25, 0.66], "900 K": [0.29, 0.29, 0.31, 0.68]}, "highest_power_factor_over_relaxation_time_1e10_W_per_m_K2_s": {"300 K": 1.6, "600 K": 5.9, "900 K": 12}, "doping_at_that_power_factor_per_cm3": {"300 K": 7e+20, "600 K": 1e+21, "900 K": 1e+21}, "seebeck_coefficient_at_that_power_factor_microvolt_per_K": {"300 K": 23, "600 K": 39, "900 K": 57}, "overlap_of_these_bands_eV": 0.3}, "ground_state": {"method": "r²SCAN", "program": "dft", "energy_above_hull_meV_per_atom": 0, "magnetic_order": "none"}, "notes_on_the_results": {"notes": ["The undoped crystal's own electrons and holes change the coefficient by 10 μV/K or more up to 10²⁰ per cm³ at 300 K, up to 10²⁰ at 600 K and up to 10²⁰ at 900 K, and the second set's often at heavier doping and lower temperature too. Those values, of which some even have their sign reversed, hang on the overlap, and on giving electrons and holes the same relaxation time. r²SCAN can close a real gap. HSE06 gives these bands no gap.", "The bands have an overlap of 0.30 eV, against a gap or overlap of under 0.05 eV without spin–orbit coupling. A narrow gap or an overlap can change much with the method, and these results with it.", "Within 0.3 eV of their top, the valence bands have maxima at A (one valley, shared by 2 bands). Valleys with a barrier of under 15 meV between them count as one. Where two bands cross, the interpolation can make the crossing look like a valley.", "The sums count the calculated bands' states within 1.2 eV of the band edges, with BoltzTraP2's limit on the Fermi function's argument (fd._FD_XMAX) set to 60. For the second set, our script finds the mean squared velocity at each energy in bins of 0.005 meV, on up to eight randomly shifted k-meshes.", "BoltzTraP2 interpolated the bands from 652 k-points that symmetry leaves distinct, and misses further points near the edges by about 2 meV. The crystal's lattice planes lie up to 10.1 Å apart, so each k-point near a band edge was put on a line of 16 across the zone, at right angles to those planes. As a check, the sums were repeated with lines of half as many, and with a Fourier series that is smoother from one line to the next, and on a coarser mesh of the interpolated bands, each time with other random shifts. That changes the given tables of Seebeck coefficients and conductivities by 3% or less, with a coefficient's size taken as at least 86 μV/K and at most 500.", "If the real crystal has a gap, even HSE06 may leave it too narrow or closed, since the structure was relaxed without one, which can move the bonds that set it.", "The undoped values hang on the overlap, and the coefficient above all on the assumption that electrons and holes have the same relaxation time. At 600 K the two sets disagree even in its sign, so the bands alone don't settle it.", "The highest power factor is sought among the dopings of 10¹⁷ to 10²¹ per cm³ that give the coefficient the carriers' own sign, and leave the Fermi level within 0.5 eV of the overlap. At 600 and 900 K it is still rising at one of those limits. At 300, 600 and 900 K its coefficient is under 100 μV/K in size, so the carriers' own conduction of heat would leave a poor thermoelectric.", "The remaining notes are on the crystal's structure and ground state.", "An estimate puts this formula's other structure higher. It rests on a stored DFT result in the DFT code's r²SCAN+rVV10, shifted by a fit to the scale of the DFT code's r²SCAN. Only the shift depends on a structure that a learned potential relaxed.", "The ground state's bands, in r²SCAN, touch or overlap only slightly, and that functional can close a real gap."]}, "run_times": {"this_property": ["r²SCAN+SOC single point with band energies, 4 runs (8 atoms, 256 k-points): from 9 s (bands at 30 k-points) to 21 s (bands at 137 k-points) on 16 vCPUs (AMD EPYC), summing to 61 s.", "r²SCAN+SOC single point with band energies, 2 runs (8 atoms, 256 k-points, bands at 185 k-points): 79 s to 3.1 min each on 4 vCPUs (Intel Xeon).", "BoltzTraP2, band interpolation and Boltzmann transport, 4 runs (8 atoms, 7 bands): from 21 s to 45 s (both of those: 652 irreducible k-points) on 4 vCPUs (AMD EPYC), summing to 2.2 min.", "BoltzTraP2, band interpolation and search for valleys (8 atoms, 7 bands, 288 irreducible k-points): 10 s on 4 vCPUs (AMD EPYC).", "Together these used 43 vCPU-minutes."]}}